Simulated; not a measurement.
{"what": "Decomposition of SiI3OCH(CH3)2 in the gas", "formula": "SiC3H7OI3", "about": "The first step by which one uncharged molecule falls into two, in the gas, which competes with atomic layer deposition. Routes of several steps, chains of radicals, reactions between molecules and those on surfaces weren't searched, and any of them can be far faster. The molecule is a precursor, a co-reactant or a possible by-product of a cycle that deposits a conductor, and may never have been made. Formulas show which atoms are joined, and no multiple bonds.", "method": {"program": "The DFT code, in Gaussian basis sets, with all electrons and scalar relativity (X2C), but for the values that are marked as in plane waves.", "search": "The learned potential OrbMol-v2 searched each species' shapes, conformers and spins. It also ranked the breaking of every bond outside a ring, and the usual eliminations, in which an atom or group moves through a ring of up to six to another that then leaves. It sought the saddles of up to six with low products. DFT followed the loss of each ligand from a metal, and what the potential found likeliest of the rest. Retro-ene steps, those that break two bonds of a ring, and most within one alkyl group weren't searched.", "structures": "The lowest few forms of each low spin, and the saddles, were relaxed in PBE0-D3(BJ), which also gave the harmonic vibrations. That used x2c-TZVPPall on C and H, and the energies' basis on other atoms.", "energies": "Single points on those structures, each with a search for lower electronic states, in x2c-TZVPPall (quadruple zeta from K on) with added diffuse functions, and with no counterpoise correction. Open shells are unrestricted, and so is a singlet where that lowers it. Each species has the spin that is lowest in ωB97M-V, which is the main method, and a saddle has the molecule's. ωB97M(2) is a double hybrid, which can fail badly for a partly filled d shell.", "CCSD(T)": "On restricted Hartree–Fock orbitals, in x2c-TZVPPall, plus MP2's change on going to x2c-QZVPPall with added diffuse functions. Hf to Hg instead have cc-pwCVTZ-PP and cc-pwCVQZ-PP, with core potentials. The valence is correlated, with any shells just under it. It isn't extrapolated to a complete basis.", "plane_waves": "Four functionals that are used on metals' surfaces are shown for comparison, and enter no rate. They are PAW single points on the same structures and spins, with 10 Å or more between periodic images, and cutoffs centred on 510 or 570 eV. RPBE has no dispersion, and optB88-vdW is close kin to rev-vdW-DF2, so their agreement shows little.", "thermal_terms": "An ideal gas of rigid rotors with unscaled harmonic vibrations, in one conformer. The entropy of modes under about 100 cm⁻¹ is damped by Grimme's formula. All the methods share these terms, and the spin–orbit shift.", "charges_and_bond_orders": "Intrinsic charges come from the DFT code's own form of intrinsic atomic orbitals, and bond orders are Wiberg–Mayer indices in similar orbitals.", "rates": "A channel with a saddle has transition-state theory's rate, with no tunnelling. One without is a rough ceiling, as no path was calculated: the equilibrium constant, times the rate at which its products would rejoin at every collision of hard spheres 5 Å across. That ceiling and kT/h cap every channel. A barrier to rejoining, a change of spin or the need to line up can make the real rate lower by powers of ten. Each is then slowed to 100 Pa of N2 by Lindemann and Hinshelwood's formula, with strong collisions and harmonic states. They're forward rates alone, and an error of 10 kJ/mol changes one 8-fold at 300 °C. The shared entropies' error can be tenfold too, and isn't in the spread."}, "check_against_measurements": "A check on 9 measured activation energies (of β-hydride elimination from alkyls of B, Al and Ga, and of the decay of SiH4, Si2H6 and GeH4) missed its marks, as only 5 gave a saddle in PBE0. With ωB97M-V added for such saddles, 9 of the same cases give one, and ωB97M-V is off by a mean of 10 kJ/mol (6.3%), and most on Si2H6, whose saddle lies under its products. Its changes between like molecules are 83% off, and too few are clear for a verdict. On 36 measured main-group bond enthalpies (nearly all to H, halogens or alkyls, and none of them to Ga or In), ωB97M-V is off by a mean of 10 kJ/mol (3.1%), and passes the marks that were set beforehand. Those had too few cases like this molecule's fastest channel to check it. Against 5 measured rates of silanes' and aluminium alkyls' eliminations at high pressure, the rates were off by a mean factor of 18.1 in ωB97M-V, 19.8 in PBE0-D3(BJ) and 86.0 in r²SCAN-D4. As free-energy barriers, in ωB97M-V, 8 differences between them of over 0.2 eV (0.68 on average) were 29% off, and 100% had the right sign. So ωB97M-V missed our pass mark (tenfold, with differences under 50% off and 85% right in sign). No transition metal's rate was checked, nor the slowing at low pressure.", "searched": {"starts_of_the_molecule": 24, "channels_ranked_by_the_learned_potential": 10, "saddles_sought": 3, "saddles_that_it_found": 3}, "channels": [{"reaction": "SiI3OCH(CH3)2 → CH3CHCH2 + SiI3OH", "how": "H moves from C to O through a ring of 4 atoms, and the bond between that O and C breaks", "products_less_the_molecule": {"enthalpy_at_298_K_kJ_per_mol": {"ωB97M-V": 73.0, "PBE0-D3(BJ)": 80.6, "r²SCAN-D4": 74.1, "ωB97M(2)": 76.2, "CCSD(T)": 72.5}, "agreement": "They agree on its sign, and span 8 kJ/mol, or 11% of ωB97M-V's.", "the_same_in_plane_waves": {"rev-vdW-DF2": 70.6, "r²SCAN+rVV10": 78.1, "optB88-vdW": 71.5, "RPBE": 29.8}, "spin–orbit_shift_within_those_kJ_per_mol (self-consistent two-component PBE0's)": -0.1, "PBE0-D3(BJ)_entropy_at_298_K_and_1_bar_J_per_mol_K": 192}, "saddle": {"notes": "It's the lowest of 16 tries with the learned potential, refined in PBE0-D3(BJ). Only the potential's own saddle, which lies close by, was followed downhill to both sides.", "over_the_molecule": {"enthalpy_at_298_K_kJ_per_mol": {"ωB97M-V": 215.5, "PBE0-D3(BJ)": 211.1, "r²SCAN-D4": 195.4, "ωB97M(2)": 218.6, "CCSD(T)": 224.7}, "agreement": "They agree on its sign, and span 29 kJ/mol, or 14% of ωB97M-V's.", "the_same_in_plane_waves": {"rev-vdW-DF2": 185.2, "r²SCAN+rVV10": 196.0, "optB88-vdW": 185.1, "RPBE": 178.5}, "spin–orbit_shift_within_those_kJ_per_mol (self-consistent two-component PBE0's)": 0.2, "PBE0-D3(BJ)_entropy_at_298_K_and_1_bar_J_per_mol_K": 16}, "in_PBE0-D3(BJ)": {"imaginary_wavenumber_cm⁻¹": 1124, "breaking": [{"bond": "C–H", "length_Å": 1.223, "PBE0_order": 0.54}, {"bond": "C–O", "length_Å": 2.263, "PBE0_order": 0.19}], "forming": [{"bond": "O–H", "length_Å": 1.519, "PBE0_order": 0.19}], "atoms_Å": "C 0.000 0.000 0.000; H 0.733 -0.683 0.426; H -0.683 -0.525 -0.665; H 0.547 0.750 -0.590; C -0.705 0.747 1.042; H -0.119 1.094 1.889; C -2.052 1.115 0.991; H -2.385 1.924 1.632; H -2.136 0.100 1.670; H -2.594 0.954 0.066; O -1.338 -1.040 2.278; Si -0.704 -1.317 3.691; I -0.679 0.762 5.042; I -1.859 -3.031 4.990; I 1.654 -1.983 3.418"}}, "forward_rate_at_300_°C": {"log10_per_s_in_100_Pa_of_N2": {"ωB97M-V": -5.8, "PBE0-D3(BJ)": -5.4, "r²SCAN-D4": -3.9, "ωB97M(2)": -6.0, "CCSD(T)": -6.6}, "in_ωB97M-V": {"at_high_pressure": {"log10_per_s": -5.8, "Arrhenius_energy_kJ_per_mol": 220, "log10_of_the_prefactor_per_s": 14.3}, "log10_of_the_share_of_10_Pa_of_this_reactant_that_this_step_alone_would_split_at_equilibrium": 0.0}}}, {"reaction": "SiI3OCH(CH3)2 → SiI2OCH(CH3)2 + I", "how": "a covalent bond breaks", "products_less_the_molecule": {"enthalpy_at_298_K_kJ_per_mol": {"ωB97M-V": 285.4, "PBE0-D3(BJ)": 283.7, "r²SCAN-D4": 274.7, "ωB97M(2)": 297.5, "CCSD(T)": 294.0}, "agreement": "They agree on its sign, and span 23 kJ/mol, or 8% of ωB97M-V's.", "the_same_in_plane_waves": {"rev-vdW-DF2": 271.5, "r²SCAN+rVV10": 277.8, "optB88-vdW": 268.6, "RPBE": 241.0}, "spin–orbit_shift_within_those_kJ_per_mol (self-consistent two-component PBE0's)": -31.8, "PBE0-D3(BJ)_entropy_at_298_K_and_1_bar_J_per_mol_K": 150}, "ceiling_on_the_forward_rate_at_300_°C": {"log10_per_s_in_100_Pa_of_N2": {"ωB97M-V": -8.4, "PBE0-D3(BJ)": -8.3, "r²SCAN-D4": -7.5, "ωB97M(2)": -9.5, "CCSD(T)": -9.2}, "in_ωB97M-V": {"at_high_pressure": {"log10_per_s": -8.4, "Arrhenius_energy_kJ_per_mol": 286, "log10_of_the_prefactor_per_s": 17.6}, "log10_of_the_share_of_10_Pa_of_this_reactant_that_this_step_alone_would_split_at_equilibrium": -7.0}}}], "these_channels_together": {"conditions": "10 Pa of the vapour in 100 Pa of N2. In ωB97M-V at 300 °C the fastest is SiI3OCH(CH3)2 → CH3CHCH2 + SiI3OH, which has the rate of its saddle. It's for single molecules, with no oligomer counted.", "fastest_of_them_at_300_°C": "the same in every method", "log10_of_the_forward_rate_per_s": {"100 °C": {"ωB97M-V": -16.5, "PBE0-D3(BJ)": -15.8, "r²SCAN-D4": -13.6, "ωB97M(2)": -16.9, "CCSD(T)": -17.8}, "200 °C": {"ωB97M-V": -10.0, "PBE0-D3(BJ)": -9.5, "r²SCAN-D4": -7.8, "ωB97M(2)": -10.3, "CCSD(T)": -11.0}, "300 °C": {"ωB97M-V": -5.8, "PBE0-D3(BJ)": -5.4, "r²SCAN-D4": -3.9, "ωB97M(2)": -6.0, "CCSD(T)": -6.6}, "400 °C": {"ωB97M-V": -2.8, "PBE0-D3(BJ)": -2.4, "r²SCAN-D4": -1.2, "ωB97M(2)": -3.0, "CCSD(T)": -3.5}}, "spread_across_methods_in_powers_of_ten": {"100 °C": 4.1, "200 °C": 3.2, "300 °C": 2.7, "400 °C": 2.3}, "°C_at_which_the_forward_rate_reaches_0.01_per_s": {"ωB97M-V": 430, "PBE0-D3(BJ)": 420, "r²SCAN-D4": 365, "ωB97M(2)": 440, "CCSD(T)": 460}, "°C_at_which_SiI3OCH(CH3)2 → CH3CHCH2 + SiI3OH_alone_would_split_1%_of_10_Pa_of_its_reactant_at_equilibrium": {"ωB97M-V": "under 25", "PBE0-D3(BJ)": "under 25", "r²SCAN-D4": "under 25", "ωB97M(2)": "under 25", "CCSD(T)": "under 25"}}, "species": [{"species": "SiI3OCH(CH3)2", "spin_in_ωB97M-V": "singlet", "in_PBE0-D3(BJ)": {"bond_lengths_Å": {"C–H": [1.09, 1.1], "C–C": [1.51], "C–O": [1.44], "Si–O": [1.61], "Si–I": [2.42, 2.44]}, "dipole_moment_D": 1.94, "highest_filled_level_eV": -7.5, "orbital_gap_eV": 5.59, "zero_point_energy_kJ_per_mol": 268.6, "entropy_at_298_K_J_per_mol_K": 481, "atoms_Å": "C 0.000 0.000 0.000; H 0.892 -0.582 0.233; H -0.725 -0.655 -0.487; H 0.276 0.793 -0.697; C -0.596 0.593 1.254; H 0.153 1.224 1.749; C -1.844 1.405 1.000; H -2.241 1.806 1.932; H -2.609 0.781 0.535; H -1.621 2.238 0.331; O -0.943 -0.492 2.138; Si -0.320 -0.720 3.608; I -0.777 1.199 5.045; I -1.364 -2.714 4.489; I 2.102 -0.998 3.483"}}, {"species": "SiI2OCH(CH3)2", "spin_in_ωB97M-V": "doublet", "in_PBE0-D3(BJ)": {"bond_lengths_Å": {"C–H": [1.09], "C–C": [1.51], "C–O": [1.44], "Si–O": [1.61], "Si–I": [2.47]}, "atoms_Å": "C 0.000 0.000 0.000; H -0.166 -0.656 0.856; H 0.707 0.777 0.291; H -0.948 0.473 -0.264; C 0.531 -0.795 -1.168; H 1.491 -1.250 -0.898; C -0.421 -1.870 -1.638; H -0.621 -2.574 -0.828; H -1.367 -1.428 -1.957; H 0.000 -2.428 -2.476; O 0.776 0.130 -2.238; Si 1.680 0.048 -3.573; I 3.429 -1.676 -3.319; I 0.273 -0.428 -5.542"}}, {"species": "I", "spin_in_ωB97M-V": "doublet"}, {"species": "CH3CHCH2", "spin_in_ωB97M-V": "singlet", "in_PBE0-D3(BJ)": {"bond_lengths_Å": {"C–H": [1.08, 1.09], "C–C": [1.32, 1.49]}, "atoms_Å": "C 0.000 0.000 0.000; H 0.525 0.502 0.806; H -0.525 0.626 -0.711; C 0.003 -1.321 -0.107; H -0.538 -1.779 -0.932; C 0.697 -2.253 0.824; H 1.432 -2.864 0.292; H 1.212 -1.713 1.619; H -0.012 -2.948 1.284"}}, {"species": "SiI3OH", "spin_in_ωB97M-V": "singlet", "in_PBE0-D3(BJ)": {"bond_lengths_Å": {"O–H": [0.96], "Si–O": [1.63], "Si–I": [2.42, 2.44]}, "atoms_Å": "O 0.000 0.000 0.000; H 0.143 0.934 0.163; Si 1.145 -0.801 -0.834; I 1.426 0.174 -3.047; I 3.279 -0.700 0.334; I 0.362 -3.080 -0.995"}}], "relaxed_again_in_plane_waves": {"method": "From the same search, relaxed in rev-vdW-DF2 with the spin held, and with vibrations by finite differences. Its entropy is harmonic, at 1 bar, with softer modes raised to 50 cm⁻¹.", "species": [{"species": "SiI3OCH(CH3)2", "in_rev-vdW-DF2": {"spin": "singlet", "entropy_at_298_K_J_per_mol_K": 505, "wavenumbers_cm⁻¹_(imaginary_as_negative)": "26 44 54 68 76 101 153 173 218 222 273 346 385 423 424 459 713 875 906 918 997 1086 1126 1162 1314 1336 1354 1369 1428 1434 1442 1457 2907 2948 2952 3018 3025 3030 3031"}}]}, "run_times": ["search over shapes, conformers and spins, with the learned potential OrbMol-v2, 4 runs (6 to 15 atoms): 20 to 79 s each on 4 vCPUs (AMD EPYC, Intel Xeon).", "rev-vdW-DF2 relaxations and vibrations in plane waves, in the DFT code (15 atoms): 1,619 s on 8 vCPUs (AMD EPYC).", "single points in four functionals in plane waves, in the DFT code, 6 runs (1 to 15 atoms): 79 to 297 s each on 8 vCPUs (AMD EPYC).", "PBE0-D3(BJ) relaxations and vibrations, in the DFT code, 2 runs (14 to 15 atoms): 609 to 656 s each on 8 vCPUs (AMD EPYC).", "single points in four functionals, with PBE0's charges and bond orders, in the DFT code, 3 runs (14 to 15 atoms): 122 to 190 s each on 8 vCPUs (AMD EPYC).", "survey of the ways to fall apart, with the learned potential OrbMol-v2 (15 atoms): 51 s on 4 vCPUs (AMD EPYC).", "PBE0 single points without and with spin–orbit coupling, in the DFT code, 3 runs (14 to 15 atoms): 16 to 87 s each on 8 vCPUs (AMD EPYC).", "CCSD(T) in a triple-zeta basis, and MP2 in a quadruple-zeta one, in the DFT code (15 atoms): 21 s on one H200.", "CCSD(T) in a triple-zeta basis, and MP2 in a quadruple-zeta one, in the DFT code, in which at least one calculation stopped for want of memory (14 atoms): 200 s on 16 vCPUs (AMD EPYC).", "CCSD(T) in a triple-zeta basis, and MP2 in a quadruple-zeta one, in the DFT code (14 atoms): 1,163 s on 32 vCPUs (AMD EPYC).", "PBE0-D3(BJ) relaxations and vibrations, in the DFT code, 3 runs (1 to 9 atoms): 8 to 673 s each on 4 vCPUs (AMD EPYC).", "single points in four functionals, with PBE0's charges and bond orders, in the DFT code, 3 runs (1 to 9 atoms): 8 to 130 s each on 4 vCPUs (AMD EPYC).", "PBE0 single points without and with spin–orbit coupling, in the DFT code, 3 runs (1 to 9 atoms): 5 to 11 s each on 4 vCPUs (AMD EPYC).", "CCSD(T) in a triple-zeta basis, and MP2 in a quadruple-zeta one, in the DFT code (1 atoms): 5 s on 4 vCPUs (AMD EPYC).", "search for a saddle point, with the learned potential OrbMol-v2, 3 runs (15 atoms): 206 to 345 s each on 4 vCPUs (AMD EPYC).", "CCSD(T) in a triple-zeta basis, and MP2 in a quadruple-zeta one, in the DFT code (9 atoms): 7 s on 8 vCPUs (AMD EPYC).", "CCSD(T) in a triple-zeta basis, and MP2 in a quadruple-zeta one, in the DFT code (6 atoms): 37 s on 16 vCPUs (AMD EPYC).", "PBE0-D3(BJ) saddle search and vibrations, in the DFT code (15 atoms): 865 s on 8 vCPUs (AMD EPYC).", "CCSD(T) in a triple-zeta basis, and MP2 in a quadruple-zeta one, in the DFT code (15 atoms): 24 s on one H100.", "single points in four functionals in plane waves, in the DFT code, in which at least one calculation stopped for want of memory (15 atoms): 100 s on 8 vCPUs (AMD EPYC).", "single points in four functionals in plane waves, in the DFT code (15 atoms): 117 s on 16 vCPUs (AMD EPYC)."]}